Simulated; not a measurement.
{"formula": "MgCo5(P2O7)4", "space_group": "P1", "property": "electric field gradients and quadrupole couplings", "method": {"name": "r²SCAN+U (U = 2.3 eV on Co)", "program": "dft", "known_error": "In our tests on 74 crystals, none a known magnet or with a U, 83 quadrupole couplings lay typically 10% from the measured ones, but small ones can be far off, and in four salts with nearly degenerate d orbitals Fe's Mössbauer splittings were mostly 1.6 to 3 times too large."}, "notes": ["The gradients are for atoms at rest. Vzz is the tensor's principal value of largest size. A coupling is the size of eQVzz/h, for the isotope's tabulated quadrupole moment Q (Stone, IAEA, INDC(NDS)-0833, 2021). A site's number counts its element's sites in the structure's order.", "The gradients are those of the magnetic state, whose order, uneven filling of the orbitals or slight distortion can give a site a gradient or an asymmetry that the structure's symmetry forbids. Where it makes a site's atoms differ, the largest is given. An NQR line leaves out the hyperfine field of that order, which would split it.", "The remaining notes are on the crystal's structure and ground state.", "In our tests on oxides, the gap in r²SCAN with a U missed measured ones by 0.5 eV on average, and was about as often too wide as too narrow.", "r²SCAN+U can choose the wrong magnetic order, or give one to a crystal that really has none."], "caution": "Some of these results are doubtful; see the notes after them.", "values": {"sites": {"Mg": {"Vzz_1e21_V_per_m2": 1.71, "asymmetry": 0.81, "isotope": "25Mg", "quadrupole_coupling_size_MHz": 8.21, "highest_NQR_line_MHz": 2.24}, "Co1": {"Vzz_1e21_V_per_m2": 17.4, "asymmetry": 0.27, "Vzz_axis": "at 27° to its shortest bond (to O)", "isotope": "59Co", "quadrupole_coupling_size_MHz": 177, "highest_NQR_line_MHz": 37.6}, "Co2": {"Vzz_1e21_V_per_m2": -7.89, "asymmetry": 0.45, "Vzz_axis": "along a (towards a neighbouring O)", "isotope": "59Co", "quadrupole_coupling_size_MHz": 80.1, "highest_NQR_line_MHz": 16.8}, "Co3": {"Vzz_1e21_V_per_m2": 11.4, "asymmetry": 0.5, "Vzz_axis": "towards a neighbouring O", "isotope": "59Co", "quadrupole_coupling_size_MHz": 116, "highest_NQR_line_MHz": 24.2}, "Co4": {"Vzz_1e21_V_per_m2": 20.7, "asymmetry": 0.53, "Vzz_axis": "at 16° to its shortest bond (to O)", "isotope": "59Co", "quadrupole_coupling_size_MHz": 210, "highest_NQR_line_MHz": 43.6}, "Co5": {"Vzz_1e21_V_per_m2": -8.39, "asymmetry": 0.6, "Vzz_axis": "at 88° to its shortest bond (to O)", "isotope": "59Co", "quadrupole_coupling_size_MHz": 85.2, "highest_NQR_line_MHz": 17.6}, "P1": {"Vzz_1e21_V_per_m2": -6.75, "asymmetry": 0.84}, "P2": {"Vzz_1e21_V_per_m2": 4.76, "asymmetry": 0.76}, "P3": {"Vzz_1e21_V_per_m2": -6.98, "asymmetry": 0.53}, "P4": {"Vzz_1e21_V_per_m2": 2.68, "asymmetry": 0.65}, "P5": {"Vzz_1e21_V_per_m2": 2.91, "asymmetry": 0.75}, "P6": {"Vzz_1e21_V_per_m2": 6.68, "asymmetry": 0.68}, "P7": {"Vzz_1e21_V_per_m2": 6.31, "asymmetry": 0.64}, "P8": {"Vzz_1e21_V_per_m2": 4.09, "asymmetry": 0.24}, "O1": {"Vzz_1e21_V_per_m2": 10.7, "asymmetry": 0.19, "isotope": "17O", "quadrupole_coupling_size_MHz": 6.62, "highest_NQR_line_MHz": 1.97}, "O2": {"Vzz_1e21_V_per_m2": 9.07, "asymmetry": 0.62, "isotope": "17O", "quadrupole_coupling_size_MHz": 5.61, "highest_NQR_line_MHz": 1.58}, "O3": {"Vzz_1e21_V_per_m2": 14.5, "asymmetry": 0.23, "isotope": "17O", "quadrupole_coupling_size_MHz": 9.0, "highest_NQR_line_MHz": 2.67}, "O4": {"Vzz_1e21_V_per_m2": 6.22, "asymmetry": 0.42, "isotope": "17O", "quadrupole_coupling_size_MHz": 3.85, "highest_NQR_line_MHz": 1.12}, "O5": {"Vzz_1e21_V_per_m2": 6.2, "asymmetry": 0.17, "isotope": "17O", "quadrupole_coupling_size_MHz": 3.84, "highest_NQR_line_MHz": 1.14}, "O6": {"Vzz_1e21_V_per_m2": 8.21, "asymmetry": 0.71, "isotope": "17O", "quadrupole_coupling_size_MHz": 5.08, "highest_NQR_line_MHz": 1.41}, "O7": {"Vzz_1e21_V_per_m2": 9.34, "asymmetry": 0.62, "isotope": "17O", "quadrupole_coupling_size_MHz": 5.78, "highest_NQR_line_MHz": 1.63}, "O8": {"Vzz_1e21_V_per_m2": 9.66, "asymmetry": 0.16, "isotope": "17O", "quadrupole_coupling_size_MHz": 5.98, "highest_NQR_line_MHz": 1.78}, "O9": {"Vzz_1e21_V_per_m2": 9.77, "asymmetry": 0.19, "isotope": "17O", "quadrupole_coupling_size_MHz": 6.05, "highest_NQR_line_MHz": 1.8}, "O10": {"Vzz_1e21_V_per_m2": -9.51, "asymmetry": 0.71, "isotope": "17O", "quadrupole_coupling_size_MHz": 5.89, "highest_NQR_line_MHz": 1.63}, "O11": {"Vzz_1e21_V_per_m2": 8.29, "asymmetry": 0.89, "isotope": "17O", "quadrupole_coupling_size_MHz": 5.13, "highest_NQR_line_MHz": 1.38}, "O12": {"Vzz_1e21_V_per_m2": 8.98, "asymmetry": 0.14, "isotope": "17O", "quadrupole_coupling_size_MHz": 5.56, "highest_NQR_line_MHz": 1.66}, "O13": {"Vzz_1e21_V_per_m2": 9.13, "asymmetry": 0.54, "isotope": "17O", "quadrupole_coupling_size_MHz": 5.65, "highest_NQR_line_MHz": 1.61}, "O14": {"Vzz_1e21_V_per_m2": 13.7, "asymmetry": 0.5, "isotope": "17O", "quadrupole_coupling_size_MHz": 8.45, "highest_NQR_line_MHz": 2.43}, "O15": {"Vzz_1e21_V_per_m2": 13.4, "asymmetry": 0.51, "isotope": "17O", "quadrupole_coupling_size_MHz": 8.32, "highest_NQR_line_MHz": 2.39}, "O16": {"Vzz_1e21_V_per_m2": 8.88, "asymmetry": 0.62, "isotope": "17O", "quadrupole_coupling_size_MHz": 5.5, "highest_NQR_line_MHz": 1.55}, "O17": {"Vzz_1e21_V_per_m2": 9.27, "asymmetry": 0.5, "isotope": "17O", "quadrupole_coupling_size_MHz": 5.74, "highest_NQR_line_MHz": 1.65}, "O18": {"Vzz_1e21_V_per_m2": 8.81, "asymmetry": 0.87, "isotope": "17O", "quadrupole_coupling_size_MHz": 5.45, "highest_NQR_line_MHz": 1.47}, "O19": {"Vzz_1e21_V_per_m2": 9.77, "asymmetry": 0.5, "isotope": "17O", "quadrupole_coupling_size_MHz": 6.05, "highest_NQR_line_MHz": 1.74}, "O20": {"Vzz_1e21_V_per_m2": 11.0, "asymmetry": 0.28, "isotope": "17O", "quadrupole_coupling_size_MHz": 6.78, "highest_NQR_line_MHz": 2.0}, "O21": {"Vzz_1e21_V_per_m2": 9.46, "asymmetry": 0.12, "isotope": "17O", "quadrupole_coupling_size_MHz": 5.86, "highest_NQR_line_MHz": 1.75}, "O22": {"Vzz_1e21_V_per_m2": 7.07, "asymmetry": 0.29, "isotope": "17O", "quadrupole_coupling_size_MHz": 4.38, "highest_NQR_line_MHz": 1.29}, "O23": {"Vzz_1e21_V_per_m2": 8.35, "asymmetry": 0.94, "isotope": "17O", "quadrupole_coupling_size_MHz": 5.17, "highest_NQR_line_MHz": 1.38}, "O24": {"Vzz_1e21_V_per_m2": 8.83, "asymmetry": 0.4, "isotope": "17O", "quadrupole_coupling_size_MHz": 5.47, "highest_NQR_line_MHz": 1.59}, "O25": {"Vzz_1e21_V_per_m2": 8.93, "asymmetry": 0.09, "isotope": "17O", "quadrupole_coupling_size_MHz": 5.53, "highest_NQR_line_MHz": 1.66}, "O26": {"Vzz_1e21_V_per_m2": 15.0, "asymmetry": 0.13, "isotope": "17O", "quadrupole_coupling_size_MHz": 9.29, "highest_NQR_line_MHz": 2.78}, "O27": {"Vzz_1e21_V_per_m2": 8.8, "asymmetry": 0.37, "isotope": "17O", "quadrupole_coupling_size_MHz": 5.45, "highest_NQR_line_MHz": 1.59}, "O28": {"Vzz_1e21_V_per_m2": 9.67, "asymmetry": 0.17, "isotope": "17O", "quadrupole_coupling_size_MHz": 5.98, "highest_NQR_line_MHz": 1.79}}}, "structure": {"cell": {"a": 6.274, "b": 8.261, "c": 9.922, "alpha": 72.67, "beta": 87.97, "gamma": 86.09}, "sites": [["Mg", "1a", -0.0513, 0.0081, 0.0256], ["Co", "1a", 0.3523, 0.9306, 0.6699], ["Co", "1a", 0.3071, 0.8942, 0.2579], ["Co", "1a", 0.5076, 0.3035, 0.6093], ["Co", "1a", 0.689, 0.6942, -0.0172], ["Co", "1a", 0.6621, 0.6695, 0.546], ["P", "1a", 0.1849, 0.643, 0.9257], ["P", "1a", 0.1706, 0.5991, 0.6334], ["P", "1a", 0.2756, 0.2394, 0.3594], ["P", "1a", 0.4573, 0.0655, 0.9332], ["P", "1a", 0.5265, 0.5348, 0.2916], ["P", "1a", 0.7174, 0.3536, 0.8688], ["P", "1a", 0.8046, 0.9725, 0.2935], ["P", "1a", 0.8403, 0.0088, 0.5878], ["O", "1a", 0.0541, -0.0501, 0.6594], ["O", "1a", -0.0054, 0.8712, 0.2472], ["O", "1a", 0.1211, 0.578, 0.7952], ["O", "1a", 0.0721, 0.3344, 0.3643], ["O", "1a", 0.2405, 0.4996, 0.0489], ["O", "1a", 0.3473, 0.7288, 0.5862], ["O", "1a", 0.2759, 0.0017, 0.0379], ["O", "1a", 0.2519, 0.4257, 0.6223], ["O", "1a", 0.2817, 0.1025, 0.2829], ["O", "1a", 0.3793, 0.7559, 0.8663], ["O", "1a", 0.3784, 0.1498, 0.5076], ["O", "1a", 0.3364, 0.6656, 0.2715], ["O", "1a", 0.3992, 0.0966, 0.7777], ["O", "1a", 0.4623, 0.3597, 0.2801], ["O", "1a", 0.5122, 0.2446, 0.9407], ["O", "1a", 0.6112, 0.4953, 0.4415], ["O", "1a", 0.6544, 0.9403, 0.9725], ["O", "1a", 0.6494, 0.4376, 0.715], ["O", "1a", 0.6936, 0.6003, 0.1765], ["O", "1a", 0.7278, 0.4893, 0.9402], ["O", "1a", 0.7676, 0.1787, 0.6061], ["O", "1a", 0.7564, 0.1214, 0.1691], ["O", "1a", 0.6165, 0.8596, 0.3502], ["O", "1a", 0.6702, 0.8775, 0.646], ["O", "1a", 0.9066, 0.2305, 0.8834], ["O", "1a", 0.8781, 0.027, 0.4262], ["O", "1a", 0.9884, 0.7612, 0.9469], ["O", "1a", 0.9726, 0.6641, 0.5516]], "relaxed_in": "r²SCAN+U (U = 2.3 eV on Co)", "starting_structure": "a calculated one from the Materials Project"}, "ground_state": {"method": "r²SCAN+U", "program": "dft", "energy_above_hull_meV_per_atom": 95, "magnetic_order": "antiferromagnetic", "kind_of_order_is_decided_in_this_method": false}, "notes_on_the_results": {"notes": ["By Löwdin's projections, Co1's d orbitals hold 6.84 electrons, and dxy + dx²−y² − (dxz + dyz)/2 − dz² is +0.67, with z along the axis of Vzz; Co3's d orbitals hold 6.83 electrons, and dxy + dx²−y² − (dxz + dyz)/2 − dz² is +0.67, with z along the axis of Vzz; Co4's d orbitals hold 6.86 electrons, and dxy + dx²−y² − (dxz + dyz)/2 − dz² is +0.65, with z along the axis of Vzz. These counts move charge from anions to cations, so they compare only between sites with like neighbours, and to about 0.03 electron. A positive imbalance makes Vzz more positive, but uneven p orbitals, which aren't counted, often outweigh it.", "Where the asymmetry is near 1, Vzz's sign and axis say little.", "The remaining notes are on the crystal's structure and ground state.", "The crystal's relaxation moved far from the starting structure.", "The electrons with a U may settle in several states, and this is the lowest that a search found in this cell."]}, "run_times": {"this_property": ["r²SCAN+U single point with electric field gradients (84 atoms, 48 k-points, spin-polarised): 22 min on 16 vCPUs (AMD EPYC).", "r²SCAN+U single point (84 atoms, 48 k-points, spin-polarised): 88 min on 16 vCPUs (Intel Xeon).", "Together these used 29 vCPU-hours."]}}